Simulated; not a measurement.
{"formula": "Y3Si5ON9", "space_group": "Pbcm", "property": "surface energy and band edges", "of": {"face": "(0 0 1)", "terminations": ["half a plane of N, with Si at 0.18 Å beneath it as cut", "half a plane of N, with YSi2ON2 at 1.38 Å beneath it as cut"]}, "method": {"name": "r²SCAN on a slab", "program": "dft"}, "notes": ["The cut leaves half of one plane on each side, and a face that ends in a whole plane can have very different values.", "The cut breaks 10.0 Y–N (2.33 to 2.90 Å), 7.5 Si–N (1.73 to 1.77 Å) and 2.5 Y–O (2.54 Å) bonds per nm², for the two new faces together.", "The slab's two sides differ, so its energy and stress are their means, and any pair of numbers is in the order of the terminations.", "The slab is bare and stoichiometric. A learned potential (PET-OMat) chose its cut.", "The remaining notes are on the crystal's structure and ground state.", "The gap in r²SCAN is typically 20 to 30% too narrow, by our tests."], "caution": "Some of these results are doubtful; see the notes after them.", "values": {"mean_surface_energy_J_per_m2": null, "ionisation_energy_eV": null, "electron_affinity_eV": null}, "structure": {"cell": {"a": 4.974, "b": 16.15, "c": 10.664}, "sites": [["Y", "4d", 0.2961, 0.204, 0.25], ["Y", "8e", 0.3375, 0.0999, 0.5713], ["Si", "4c", 0.8176, 0.25, 0], ["Si", "4d", 0.2511, 0.83, 0.25], ["Si", "4d", 0.3901, 0.027, 0.25], ["Si", "8e", 0.1042, 0.5762, 0.1037], ["O", "4d", 0.0818, 0.3329, 0.25], ["N", "4a", 0, 0, 0], ["N", "4d", 0.0588, 0.0629, 0.25], ["N", "4d", 0.404, 0.9242, 0.25], ["N", "8e", 0.0231, 0.1706, 0.056], ["N", "8e", 0.3895, 0.7176, 0.621], ["N", "8e", 0.4471, 0.5676, 0.1203]], "relaxed_in": "r²SCAN", "starting_structure": "a measured one from the Crystallography Open Database", "slab": {"atoms": 144, "thickness_A": 21.3, "surface_cell": {"a": 4.97, "b": 16.15, "gamma": 90.0}}}, "ground_state": {"method": "r²SCAN", "program": "dft", "energy_above_hull_meV_per_atom": 0, "magnetic_order": "none"}, "notes_on_the_results": {"notes": ["As cut, the slab has an electric field inside, from a polar cut or from charge that passes between its sides, and it wasn't relaxed. Another termination of this face needn't have one. Such a field tilts a slab's levels, and makes its energy depend on its thickness. So its figures are unreliable, and none is given as a value."], "on_the_method": {"known_error": "None applies, since it gives no value."}}, "run_times": {"this_property": ["The learned potential PET-OMat, first guess at the structure, which DFT may not use (72 atoms): 14 s on 4 vCPUs (AMD EPYC).", "The learned potential PET-OMat, screening and relaxations of candidate slabs, 7 runs: from 12 s (at most 128 atoms) to 8.5 min (at most 200 atoms, 1 face) on 16 vCPUs (AMD EPYC), summing to 27 min.", "r²SCAN single point, 20 runs: from 13 s (72 atoms, 20 k-points) to 14 min (216 atoms, 33 k-points, cell with vacuum) on 16 vCPUs (AMD EPYC), summing to 59 min.", "r²SCAN single point (216 atoms, 33 k-points, cell with vacuum): 8.9 min on 32 vCPUs (AMD EPYC).", "r²SCAN relaxation in a fixed cell, 2 runs (8 k-points, cell with vacuum, 6 steps): 37 s (72 atoms) and 84 s (144 atoms) on 16 vCPUs (AMD EPYC).", "r²SCAN single point with band energies, 3 runs: from 12 s (72 atoms, 20 k-points, bands at 1 k-point) to 3.0 min (144 atoms, 10 k-points, bands at 18 k-points, cell with vacuum) on 16 vCPUs (AMD EPYC), summing to 3.5 min.", "HSE06 single point (72 atoms, 8 k-points): 39 s on 32 vCPUs (AMD EPYC).", "HSE06 single point (72 atoms, 6 k-points, cell with vacuum): 2.0 min on 16 vCPUs (AMD EPYC).", "Together these used 30 vCPU-hours.", "These runs were for 6 cuts of its faces together."]}}